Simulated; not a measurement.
{"formula": "HgVSeS", "space_group": "R3m", "property": "magnetic ground state among collinear orders", "method": {"name": "r²SCAN+rVV10", "program": "dft", "known_error": "On metals of V to Ni other than oxides and halides in our tests, it told rightly whether a magnet has a net moment or is an antiferromagnet in 82 of 96, made strong magnets' net moments 14% too large on average, and gave moments to 13 of 22 that have no magnetic order. Its competing phases and elements may have used any of our builds. Put on one zero, their energies agreed within 0.13 meV per atom in nine of ten, but about one magnetic run in fifty ended in another state."}, "notes": ["The moments are spins alone, and a site's is that within a sphere whose radius is about 0.4 of its atom's shortest bond.", "The values with spin–orbit coupling rest on a further run, with no atom moved and the spins started along c. All the others leave it out.", "Moments that are too large can reverse the polarisation's sign, as they do in iron.", "In our tests, without rVV10, r²SCAN made most magnetic metals' net moments too large, a few by over half. A weak moment can be several times too large, and even a large one may not be real.", "Without a U, r²SCAN+rVV10 can turn an insulating sulfide or selenide with moments into a metal, as r²SCAN did GaV₄S₈ in our tests, though most such metals had no gap in HSE06 either."], "caution": "Some of these results are doubtful; see the notes after them.", "values": {"magnetic_order": "ferromagnetic", "kind_of_order_is_decided_in_this_method": false, "net_moment_μB_per_formula_unit": 0.94, "magnetisation_T": 0.13, "site_moments_μB": {"V": 0.86, "Se": -0.09, "S": -0.04}, "spin_polarisation_at_fermi_level_percent": -61, "with_spin_orbit": {"sizes_of_spin_moments_μB": {"V": 0.86}, "net_spin_moment_μB_per_formula_unit": 0.94}, "without_it_on_the_same_k_points": {"sizes_of_spin_moments_μB": {"V": 0.86}, "net_spin_moment_μB_per_formula_unit": 0.94}, "list_of_orders": [{"order": "parallel spins", "energy_meV_per_magnetic_atom": 0}, {"order": "spins opposed in none of the V–V pairs at 3.24 Å and all at 9.35 Å", "energy_meV_per_magnetic_atom": 0.1}, {"order": "spins opposed in 1/3 of the V–V pairs at 3.24 Å and all at 9.35 Å", "energy_meV_per_magnetic_atom": 14.2}, {"order": "spins opposed in 1/3 of the V–V pairs at 3.24 Å and 1/4 at 9.35 Å", "energy_meV_per_magnetic_atom": 15.5}]}, "structure": {"cell": {"a": 3.241, "c": 27.488}, "sites": [["Hg", "3a", 0, 0, 0], ["V", "3a", 0, 0, 0.1742], ["Se", "3a", 0, 0, 0.448], ["S", "3a", 0, 0, 0.5594]], "relaxed_in": "r²SCAN+rVV10", "starting_structure": "a calculated one from the Alexandria database"}, "ground_state": {"method": "r²SCAN+rVV10", "program": "dft", "energy_above_hull_meV_per_atom": 113}, "notes_on_the_results": {"notes": ["By their coarse meshes of k-points, the list's energies can be several meV off.", "The polarisation is averaged over about 0.1 eV, and is negative since it favours the minority spin.", "The crystal's relaxation moved far from the starting structure.", "The crystal's relaxation began in space group Cm with 4 atoms in the primitive cell, and ended within 0.03 Å of the higher symmetry of space group R3m.", "The magnetic order is undecided, since the lowest states are too close to rank with confidence. One of them has opposed spins and no net moment, and the values are for another.", "This is the lowest state found from 14 collinear starts. The list's distances and energies, per V, are from rougher runs with fewer k-points, on the structure relaxed from parallel spins. With the two compared states relaxed and with the full k-points, the best other state lies 0.2 meV per V higher. The list leaves out further states, from +67 up.", "It isn't a half-metal: the majority spin has a gap of 0.13 eV, but the Fermi level lies 0.12 eV below it."]}}